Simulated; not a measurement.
{"formula": "Na2MoO3(SeO3)", "space_group": "P2_13", "property": "refractive index and optical absorption", "method": {"name": "r²SCAN by independent particles, moved to HSE06's gap, without excitons, local fields, phonons or spin–orbit coupling", "program": "dft", "known_error": "In our tests on 54 crystals with direct gaps over 1.2 eV, it missed the refractive index measured below the gap by 3% on average, while Abbe numbers were about a quarter too high, and absorption near the edge was often only half the measured."}, "notes": ["The onsets share the error of HSE06's gap. In our tests on 35 oxides of early transition metals to which it gave over 4 eV, HSE06's gap was always wider than the measured one, mostly an edge of absorption, by 1.0 eV on average.", "Coordinates of k are in the reciprocal axes of the conventional cell.", "The remaining notes are on the crystal's structure and ground state.", "In a wide-gap oxide of Ti, V, Nb, Ta, Mo or W, the gap in r²SCAN is typically 0 to 15% below the measured edge of absorption, by our tests."], "values": {"refractive_index_at_long_wavelengths": 1.87, "electronic_permittivity": 3.5, "refractive_index_at_589_nm": 1.92, "abbe_number": 26, "onset_of_direct_absorption_at_1_per_μm_eV": 5.11, "onset_above_band_gap_eV": 0.02, "onset_of_direct_absorption_at_10_per_μm_eV": 5.17, "direct_absorption_at_589_nm_per_μm": 0, "efficiency_of_an_ideal_solar_cell_0.5_μm_thick_by_direct_absorption_percent": 0.0}, "structure": {"cell": {"a": 8.339}, "sites": [["Na", "4a", 0.2523, 0.2523, 0.2523], ["Na", "4a", 0.467, 0.467, 0.467], ["Mo", "4a", 0.008, 0.008, 0.008], ["Se", "4a", 0.6732, 0.6732, 0.6732], ["O", "12b", 0.0046, 0.2558, 0.0999], ["O", "12b", 0.0136, 0.5778, 0.6893]], "relaxed_in": "r²SCAN", "starting_structure": "a measured one from the Crystallography Open Database"}, "ground_state": {"method": "r²SCAN", "program": "dft", "energy_above_hull_meV_per_atom": 0, "magnetic_order": "none"}, "notes_on_the_results": {"notes": ["Every transition is moved up by 1.05 eV, which makes the least direct gap 5.11 eV, as in HSE06. The band gap in HSE06 is 5.09 eV, and without phonons nothing is absorbed between the two.", "The transition across r²SCAN's least direct gap, at a point near k = (0.2, 0.2, 0), is weak: its Kane energy 2|p|²/m is 0.14 eV, as a mean over polarisations. That is summed over the 2 transitions within about 0.03 eV of the lowest. The first transition at that point whose mean Kane energy is 1 eV or more lies 0.43 eV higher. But absorption is strong just above that gap, so the transition across the least direct gap doesn't describe the edge.", "Up to 12 eV, the mean ε₂, smoothed by 0.1 eV, has peaks of 6.6 at 5.9 eV, 3.3 at 7.6 eV and 4.8 at 9.5 eV."]}, "run_times": {"this_property": ["HSE06 single point with band energies (40 atoms, 3×3×3 k-mesh, bands at 4 k-points): 44 s on 32 vCPUs (AMD EPYC).", "r²SCAN single point with independent-particle optics (40 atoms, 32 k-points, 310 bands, k·p interpolation between the k-points): 1.9 min on 4 vCPUs (AMD EPYC).", "r²SCAN single point with independent-particle optics (40 atoms, 32 k-points, 1 k-point for the optics, 90 empty bands): 61 s on 4 vCPUs (AMD EPYC).", "Together these used 35 vCPU-minutes."]}}